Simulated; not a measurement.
{"formula": "CuNiF5", "space_group": "P-1", "property": "magnetic ground state among collinear orders", "method": {"name": "r²SCAN", "program": "dft", "known_error": "On oxides and halides that come out as metals without a U in our tests, it told rightly whether a magnet has a net moment or is an antiferromagnet in 25 of 44, and gave moments to 32 of 38 that have no magnetic order. Its competing phases and elements may have used any of our builds. Put on one zero, their energies agreed within 0.13 meV per atom in nine of ten, but about one magnetic run in fifty ended in another state."}, "notes": ["The moments are spins alone, and a site's is that within a sphere whose radius is about 0.4 of its atom's shortest bond.", "A label such as F2 counts that element's sites, in the structure's order.", "The polarisation is averaged over about 0.1 eV.", "Without a U, r²SCAN can turn an insulating oxide or halide with moments into a metal.", "r²SCAN can give a metal moments that are too large, or that the real one lacks, and can choose the wrong order."], "caution": "Some of these results are doubtful; see the notes after them.", "structure": {"cell": {"a": 3.703, "b": 4.755, "c": 5.089, "alpha": 92.25, "beta": 103.58, "gamma": 108.43}, "sites": [["Cu", "1a", 0, 0, 0], ["Ni", "1g", 0, 0.5, 0.5], ["F", "1h", 0.5, 0.5, 0.5], ["F", "2i", 0.0926, 0.8406, 0.319], ["F", "2i", 0.2152, 0.7522, 0.8454]], "relaxed_in": "r²SCAN", "starting_structure": "a calculated one, made by putting other elements into a structure from the Materials Project or the Crystallography Open Database and relaxing it with the learned potential PET-OMat"}, "values": {"magnetic_order": "ferromagnetic", "kind_of_order_is_decided_in_this_method": true, "net_moment_μB_per_formula_unit": 2.0, "magnetisation_T": 0.28, "site_moments_μB": {"Cu": 0.54, "Ni": 1.2, "F2": 0.04, "F3": 0.06}, "spin_polarisation_at_fermi_level_percent": 100, "whole_band_gap_of_the_insulating_spin_eV": 1.51, "list_of_orders": [{"order": "parallel spins", "energy_meV_per_magnetic_atom": 0}, {"order": "spins opposed in all of the Cu–Ni pairs at 3.41 Å, none at 3.55 Å, none of the Ni–Ni pairs at 3.70 Å and all of the Cu–Cu pairs at 4.75 Å", "energy_meV_per_magnetic_atom": 16.4}, {"order": "spins opposed in half of the Cu–Ni pairs at 3.41 Å, half at 3.55 Å, none of the Ni–Ni pairs at 3.70 Å and all of the Cu–Cu pairs at 4.75 Å", "energy_meV_per_magnetic_atom": 29}, {"order": "spins opposed in all of the Cu–Ni pairs at 3.41 Å, all at 3.55 Å, all of the Ni–Ni pairs at 3.70 Å and none of the Cu–Cu pairs at 4.75 Å (2.0 μB on Ni)", "energy_meV_per_magnetic_atom": 47}]}, "ground_state": {"method": "r²SCAN", "program": "dft", "energy_above_hull_meV_per_atom": 51}, "notes_on_the_results": {"notes": ["By their coarse meshes of k-points, the list's energies can be several meV off.", "In r²SCAN+U the crystal comes out antiferromagnetic instead.", "The pairs that F bridges at over 140° are Cu–F–Ni at 3.55 Å (148°); and Ni–F–Ni at 3.70 Å (180°).", "This is the lowest state found from 18 collinear starts. The list's distances and energies, per Cu or Ni atom, are from rougher runs with fewer k-points, on the structure relaxed from parallel spins. The list leaves out further states, from +37 up.", "It is a half-metal, with its gap in the minority spin."]}}